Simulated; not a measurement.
{"formula": "Cd2PaVO6", "space_group": "R3", "property": "effective masses", "method": {"name": "r²SCAN without spin–orbit coupling or phonons, as the bare bands' conductivity masses, averaged over each edge's carriers at 300 K", "program": "The DFT code and BoltzTraP2 26.3.1", "known_error": "We have no test on magnets or on bands as narrow as its holes', whose masses depend strongly on the functional, and whose real carriers often hop as small polarons."}, "notes": ["A carrier's mass is the harmonic mean over directions.", "The distance to the next band is the least at one k-point, among the states within 0.1 eV of the edge.", "A density-of-states mass is that of one band with both spins which would hold as many carriers.", "The moments are held in their order, which a real crystal may have lost at 300 K. Another order, even of nearly the same energy, can halve or double a heavy mass.", "In reality an actinide's 5f bands are much changed by spin–orbit coupling and by correlation, which are left out, so the figures for any edge that is made of them are only a rough guide.", "Coordinates of k are in the reciprocal axes of the conventional cell.", "The remaining notes are on the crystal's structure and ground state.", "Few compounds of Pa have been made, so a missing competing phase is likelier than usual.", "r²SCAN can choose the wrong magnetic order, or give one to a crystal that really has none."], "caution": "Some of these results are doubtful; see the notes after them.", "structure": {"cell": {"a": 5.569, "c": 14.494}, "sites": [["Cd", "3a", 0, 0, 0], ["Cd", "3a", 0, 0, 0.4937], ["Pa", "3a", 0, 0, 0.2238], ["V", "3a", 0, 0, 0.7221], ["O", "9b", 0.0552, 0.3313, 0.796], ["O", "9b", 0.0673, 0.7085, 0.3027]], "relaxed_in": "r²SCAN", "starting_structure": "a calculated one from the Alexandria database"}, "values": {"electron_mass_mₑ": 0.94, "electron_masses_by_direction_mₑ": {"in the ab plane": 0.76, "along c": 1.8}, "electron_density_of_states_mass_mₑ": 0.53, "effective_density_of_conduction_states_at_300_K_per_cm3": 9.7e+18, "conduction_bottom_at": "Γ", "distance_to_the_next_conduction_band_of_its_spin_eV": 0.22, "distance_to_the_conduction_bottom_of_the_other_spin_eV": 0.14, "hole_mass_mₑ": 3.7, "hole_masses_by_direction_mₑ": {"in the ab plane": 4.3, "along c": 2.9}, "hole_density_of_states_mass_mₑ": 4.7, "effective_density_of_valence_states_at_300_K_per_cm3": 2.6e+20, "valence_top_at": "zone-boundary point k = (0, 0.5, 1)", "distance_to_the_next_valence_band_of_its_spin_eV": 0.14, "distance_to_the_valence_top_of_the_other_spin_eV": 2.48}, "ground_state": {"method": "r²SCAN", "program": "dft", "energy_above_hull_meV_per_atom": 96, "magnetic_order": "ferromagnetic", "kind_of_order_is_decided_in_this_method": false}, "notes_on_the_results": {"notes": ["The gap of these bands, 0.50 eV, is well under HSE06's, 2.13, but HSE06 can overstate the gaps of such compounds, so either may be the nearer.", "The real crystal may be a metal, without these band edges.", "The remaining notes are on the crystal's structure and ground state.", "The magnetic order is undecided, since the lowest states are too close to rank with confidence.", "The gap depends on the order: in r²SCAN and on the same k-points, another state, with opposed spins and no net moment, has a gap that is 0.20 eV wider.", "Without a U, the gap in r²SCAN of a compound with moments on an open d shell can be several times too narrow."]}, "run_times": {"this_property": ["r²SCAN single point with band energies, 5 runs (10 atoms, 392 k-points, spin-polarised): from 11 s (bands at 74 k-points) to 49 s (bands at 320 k-points) on 16 vCPUs, summing to 1.9 min.", "BoltzTraP2, band interpolation and Boltzmann transport (10 atoms, 5 bands, 400 irreducible k-points): 6 s on 4 vCPUs (Intel Xeon).", "Together these used 31 vCPU-minutes."]}}